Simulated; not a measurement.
{"formula": "CsOH·3H2O", "space_group": "P2_1/c", "property": "orbital make-up of the electronic states", "method": {"name": "r²SCAN+rVV10, with Löwdin's projections of the states", "program": "our DFT code", "known_error": "In our tests on 61 crystals, our DFT code and VASP agreed within 0.05 eV on a centre and 1 point on a share nine times in ten, but another choice of orbitals often changes a share by 10 to 60% of itself, and typically moves a centre by 0.1 eV, or by 0.3 for an early metal's d and 0.7 for a metal's p."}, "notes": ["Our DFT code projects the states on free atoms' orbitals, made orthogonal by Löwdin's method, and our own script averages over energy, so counts and shares are approximate.", "A shell's centre is the mean energy of the middle 80% of its filled states, over all its element's atoms, and its marks are the means around their 10% and 90% points. Its count includes its share of the bonds, so a formally empty shell has one too.", "What a shell has below the lowest energy that is counted, as in the 2s bands of N, O and F, is left out, so its count can be short.", "Energies are from the valence-band top, and states are counted down to −12 eV, or −17 for Cs 5p. A shell may have gaps between its marks, so its centre is a mean and needn't be a level. Weight in a distant band can pull a mark far out, and the centre too.", "The shares of the highest filled and the lowest empty state are means over any states that are degenerate with them. Those within 0.3 eV can differ, since a flatter band nearby can outweigh that state.", "The empty d shell of Cs isn't projected on, so the other atoms' shares take in part of that weight.", "These states are calculated without spin–orbit coupling, which would split Cs 5p.", "The remaining notes are on the crystal's structure and ground state.", "The gap in r²SCAN+rVV10 is typically 20 to 30% too narrow, by our tests."], "caution": "Some of these results are doubtful; see the notes after them.", "structure": {"cell": {"a": 8.597, "b": 5.923, "c": 12.125, "beta": 127.78}, "sites": [["Cs", "4e", 0.1822, 0.1578, 0.2428], ["O", "4e", 0.002, 0.7067, 0.0973], ["O", "4e", 0.2696, 0.6281, 0.4361], ["O", "4e", 0.3042, 0.5345, 0.111], ["O", "4e", 0.4957, 0.1831, 0.1369], ["H", "4e", 0.1129, 0.1207, 0.4807], ["H", "4e", 0.1152, 0.6448, 0.1048], ["H", "4e", 0.3013, 0.6491, 0.0518], ["H", "4e", 0.3419, 0.5129, 0.5102], ["H", "4e", 0.3532, 0.6577, 0.4073], ["H", "4e", 0.4294, 0.6295, 0.263], ["H", "4e", 0.4235, 0.1724, 0.6268]], "relaxed_in": "r²SCAN+rVV10", "starting_structure": "a measured one from the Crystallography Open Database"}, "values": {"filled_shells": {"Cs 5p": {"electrons_per_atom": 6.0, "centre_eV": -6.17, "lower_mark_eV": -6.6, "upper_mark_eV": -5.4}, "O 2p": {"electrons_per_atom": 5.1, "centre_eV": -2.61, "lower_mark_eV": -6.7, "upper_mark_eV": -0.2}, "H 1s": {"electrons_per_atom": 0.4, "centre_eV": -5.99, "lower_mark_eV": -7.1, "upper_mark_eV": -3.2}}, "shares_within_0.3_eV_of_the_valence_band_top_percent": {"O 2p": 98, "H 1s": 1, "the rest": 2}, "shares_within_0.3_eV_of_the_conduction_band_bottom_percent": {"H 1s": 13, "O 2p": 2, "the rest": 85}, "shares_of_the_highest_filled_state_percent": {"O 2p": 98, "the rest": 1}, "shares_of_the_lowest_empty_state_percent": {"H 1s": 13, "O 2p": 1, "the rest": 87}}, "ground_state": {"method": "r²SCAN+rVV10", "program": "our DFT code", "energy_above_hull_meV_per_atom": 0, "magnetic_order": "none"}, "notes_on_the_results": {"notes": ["The highest energy at which Cs 5p holds most of the states is −5.61 eV, and the next band begins 0.55 eV above that.", "The rest of the states lies in shells that aren't named, such as most elements' outer s, or in no orbital, as between the atoms. At the conduction-band bottom it is so large that the named shells are a poor description. Most metals' empty p shells aren't projected on, so their neighbours' counts and shares take in part of that weight.", "The remaining notes are on the crystal's structure and ground state.", "Its volume ends 6% smaller than in the measured structure from which it began. The calculation leaves out thermal and zero-point expansion."]}, "run_times": {"this_property": ["Our DFT code, r²SCAN+rVV10 single point with density of states (48 atoms, 45 k-points, 420-point k-mesh for the density of states): 47 s on 16 vCPUs (AMD EPYC)."]}}